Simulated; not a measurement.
{"material": "amorphous SiO₂/largely crystalline HfO₂ with an oxide layer of 50% Ge and 50% Nb", "family": "dipole layers between amorphous silica and largely crystalline hafnia", "design": {"dopant": "Nb", "codopant": "Ge", "share": 50}, "added_cations_1e14_per_cm2": {"Ge": 3.63, "Nb": 3.63}, "method": "Learned potentials made this structure. NEP89 quenched the two films, and PET-MAD relaxed them, and then, with every mass set to 25 u, melted the middle of the stack at 5000 K, held it at 3200 K for 4.5 ps, cooled it to 1400 K in 9 ps and then to 100 K, and relaxed it. r²SCAN at 500 eV (PAW, Γ point, dipole correction) then relaxed it for up to 12 steps, towards 0.12 eV/Å. Atoms tagged 0 stayed where the potentials put them, and those tagged 2 moved as one body. The undoped stacks' and crystalline oxides' values were calculated beforehand in the DFT code, with the same PAW files. A threshold shift is the vacuum step of a blank, which is the same stack with a layer of HfO₂, less this stack's.", "check_against_measurements": "This method missed its check: for six elements, differences between mean shifts were 0.32 V off, where 0.25 was allowed and predicting no change gives 0.44. That supports a large change's direction, and not its size. The other quantities are unchecked. No measured shift was compared for Ge. No measured shift was compared for Nb.", "limits": "There is no silicon channel, gate metal or fixed charge, and the layer was put at the interface by hand. The potentials have no explicit long-range electrostatics. PET-MAD's energies favour large dipoles more than r²SCAN's do, so it probably exaggerates differences between layers. The slab's free faces can set its gap. The melt's height is fixed by an assumed volume for each oxide, which the added thickness mostly repeats.", "note": "This is one small glass. Its step scatters from glass to glass by 0.6 to 1.2 V, depending on the layer, so only the mean of many is a prediction. A state's shares are as the DFT code divides it among the atoms, and another division would give other shares.", "zero_of_the_shifts": "The blank only adds HfO₂ to HfO₂, which should shift nothing, yet its vacuum step lies 0.26 ± 0.05 V from that of the stack with no layer, for an unknown cause. So the zero of these shifts is unsure by about that much, and those from the blank were mostly more negative than the measured ones. This layer's mean shift is negative from the blank and positive from the stack with no layer, so the calculation doesn't show which way it moves a threshold.", "threshold_shift_of_all_cells_V": {"mean": -0.135, "standard_error": 0.064, "cells": 125, "mean_from_the_stack_with_no_layer": 0.124}, "r2SCAN": {"vacuum_step_hafnia_less_silica_eV": -1.111, "slab_gap_eV": 3.244, "highest_filled_state_shares": {"Si": 0.0, "O": 0.94, "Hf": 0.05, "Nb": 0.0, "Ge": 0.01}, "lowest_empty_state_shares": {"Si": 0.0, "O": 0.32, "Hf": 0.03, "Nb": 0.64, "Ge": 0.02}, "threshold_shift_V": -0.156, "largest_force_left_eV_per_angstrom": 0.082, "dopants": {"Ge": {"effective_coordination_number": 4.56, "oxygen_bond_angstrom": 1.799, "share_of_its_oxygens_on_Si": 0.0, "share_of_its_oxygens_on_Hf": 0.83}, "Nb": {"effective_coordination_number": 4.59, "oxygen_bond_angstrom": 1.903, "share_of_its_oxygens_on_Si": 0.44, "share_of_its_oxygens_on_Hf": 0.5}}, "Si_O_Si_bridges": 42, "oxygens_on_one_Si": 12, "O_O_bonds": 0}, "structure_from_the_learned_potentials": {"cell_angstrom": [10.5, 10.5, 30.0], "elements": "Si O Si O O O O O O Si O O Si O O O Si O O O Si O O O Si O O O O O Si O Si Si Si Si Si Si O O O O O Si Si O O O Si O O Si O Si Si O O Si O Si O O O O Si O O O O O Si O O O O Hf O O O O Hf O O Hf O Hf Hf O O O O O Hf O Hf O Hf O Hf Hf Hf O Hf O Hf O Hf O Hf O O Hf O O Hf O Hf O O O O O O Hf Hf Hf Hf O O O O Hf O O O O O O O O O Hf O O O Nb O O O O O O O O O Nb O O Ge O O O O O Ge O Nb Ge Ge Nb", "tags": "11010110011110111000000011111010111100011100100100101001100110111001000112222112122212121111211211121212221122211211221112111221122222221111221211111111111111111111111111", "positions_angstrom": [[8.878, 2.352, 12.937], [8.676, 0.776, 12.549], [9.562, 9.841, 6.761], [1.552, 9.577, 12.581], [8.583, 8.67, 6.153], [10.148, 2.936, 12.122], [2.369, 0.428, 18.245], [3.155, 3.699, 8.316], [9.185, 4.072, 6.056], [2.827, 6.684, 11.041], [2.949, 0.055, 10.464], [3.372, 8.017, 10.328], [8.0, 7.983, 9.884], [2.905, 9.26, 8.049], [3.97, 10.405, 12.921], [1.991, 1.614, 12.297], [2.518, 9.231, 9.641], [1.441, 1.63, 7.752], [7.373, 2.01, 6.235], [2.531, 6.176, 7.766], [7.741, 3.559, 6.687], [5.068, 5.57, 8.046], [2.299, 7.861, 5.825], [6.284, 1.317, 8.507], [4.879, 8.77, 18.503], [1.301, 2.917, 10.055], [8.162, 9.479, 10.491], [6.147, 1.441, 15.867], [6.021, 9.73, 14.42], [8.574, 0.166, 7.778], [6.418, 6.884, 12.305], [7.752, 3.458, 8.343], [5.411, 9.713, 12.921], [7.003, 2.484, 9.387], [6.166, 3.744, 11.923], [7.772, 0.313, 11.287], [7.122, 0.737, 7.251], [2.515, 6.272, 6.148], [0.587, 4.054, 7.771], [8.42, 10.333, 16.455], [7.558, 3.254, 12.54], [3.484, 5.449, 10.198], [2.121, 0.061, 5.847], [1.067, 1.28, 6.183], [0.157, 7.82, 10.829], [4.037, 5.784, 5.671], [10.129, 0.573, 5.848], [10.012, 8.136, 12.285], [3.575, 5.255, 8.6], [0.416, 9.106, 7.272], [6.101, 3.434, 10.337], [7.108, 8.424, 6.852], [0.949, 8.967, 9.969], [5.492, 5.781, 6.485], [1.964, 9.177, 6.722], [6.278, 0.089, 11.858], [7.13, 7.043, 10.88], [1.657, 3.068, 8.488], [7.347, 8.009, 8.411], [1.182, 2.839, 11.658], [9.47, 7.338, 9.828], [6.373, 9.893, 6.692], [3.317, 6.404, 12.57], [1.97, 4.102, 12.34], [2.61, 0.14, 12.077], [0.985, 2.749, 5.474], [1.237, 5.369, 5.6], [7.968, 1.614, 10.334], [6.233, 7.219, 6.219], [6.572, 4.59, 6.159], [0.334, 4.105, 6.171], [1.224, 6.598, 10.981], [8.995, 1.135, 18.791], [2.373, 8.268, 22.706], [0.61, 3.335, 24.521], [4.122, 7.155, 22.993], [5.867, 5.748, 22.507], [7.696, 6.551, 20.749], [5.12, 6.282, 15.972], [7.626, 0.528, 24.458], [7.735, 2.662, 19.075], [4.118, 3.339, 24.519], [0.616, 0.526, 24.464], [4.115, 1.904, 22.994], [6.091, 9.808, 18.052], [0.622, 7.152, 22.999], [9.193, 10.484, 20.369], [7.614, 3.338, 24.517], [4.267, 9.62, 19.818], [3.776, 5.026, 19.05], [0.545, 7.086, 20.869], [2.138, 7.594, 18.997], [9.364, 4.487, 24.094], [9.087, 2.448, 14.528], [5.836, 6.004, 20.281], [2.36, 0.491, 22.509], [2.233, 7.947, 16.735], [4.8, 3.143, 12.574], [9.739, 1.418, 16.055], [2.364, 4.487, 24.094], [2.433, 6.075, 20.254], [5.866, 3.019, 22.699], [9.517, 5.752, 20.317], [4.114, 5.778, 24.46], [0.612, 1.901, 22.992], [4.128, 8.587, 24.521], [9.054, 7.867, 17.072], [2.422, 2.583, 19.641], [5.867, 4.488, 24.088], [7.621, 8.587, 24.519], [5.872, 8.271, 22.698], [5.959, 0.28, 20.408], [0.791, 9.721, 20.276], [9.365, 5.747, 22.513], [4.465, 3.026, 19.176], [7.129, 8.145, 16.233], [9.375, 9.74, 24.09], [9.375, 8.269, 22.706], [4.248, 1.608, 20.839], [0.479, 2.721, 17.928], [7.437, 9.6, 20.739], [0.626, 8.584, 24.526], [9.993, 6.62, 18.585], [3.869, 4.914, 16.74], [2.411, 0.548, 20.239], [7.617, 1.903, 22.988], [5.874, 9.737, 24.089], [3.499, 4.361, 14.808], [3.979, 8.736, 17.176], [5.869, 0.495, 22.507], [7.613, 5.78, 24.466], [7.622, 7.154, 22.993], [4.118, 0.528, 24.463], [2.363, 3.015, 22.709], [9.37, 0.494, 22.503], [2.358, 5.743, 22.511], [5.664, 3.872, 17.409], [7.309, 6.78, 13.653], [4.123, 6.842, 20.974], [7.609, 1.669, 20.884], [0.616, 5.776, 24.471], [2.373, 9.737, 24.094], [5.93, 1.662, 18.869], [9.364, 3.022, 22.701], [0.961, 4.656, 20.317], [0.288, 8.868, 13.963], [3.407, 2.908, 17.278], [9.758, 7.799, 15.227], [9.215, 8.859, 19.094], [1.224, 1.514, 15.866], [5.411, 8.138, 12.468], [9.266, 3.819, 19.759], [8.194, 2.784, 17.025], [10.194, 10.436, 14.642], [5.571, 7.357, 18.844], [6.626, 10.083, 16.201], [5.735, 5.344, 12.233], [6.734, 4.327, 14.975], [1.984, 1.885, 17.36], [0.507, 8.72, 17.411], [8.208, 5.98, 16.731], [0.466, 1.675, 20.791], [1.876, 8.342, 14.864], [2.288, 6.002, 16.785], [0.438, 8.261, 19.235], [6.15, 4.064, 19.942], [6.907, 6.245, 15.462], [0.574, 3.068, 19.671], [6.677, 3.08, 16.181], [3.611, 4.578, 13.036]]}, "structure_after_r2SCAN": {"cell_angstrom": [10.5, 10.5, 30.0], "elements": "Si O Si O O O O O O Si O O Si O O O Si O O O Si O O O Si O O O O O Si O Si Si Si Si Si Si O O O O O Si Si O O O Si O O Si O Si Si O O Si O Si O O O O Si O O O O O Si O O O O Hf O O O O Hf O O Hf O Hf Hf O O O O O Hf O Hf O Hf O Hf Hf Hf O Hf O Hf O Hf O Hf O O Hf O O Hf O Hf O O O O O O Hf Hf Hf Hf O O O O Hf O O O O O O O O O Hf O O O Nb O O O O O O O O O Nb O O Ge O O O O O Ge O Nb Ge Ge Nb", "tags": "11010110011110111000000011111010111100011100100100101001100110111001000112222112122212121111211211121212221122211211221112111221122222221111221211111111111111111111111111", "positions_angstrom": [[8.981, 2.39, 12.914], [8.797, 0.816, 12.504], [9.562, 9.841, 6.761], [1.721, 9.559, 12.486], [8.583, 8.67, 6.153], [10.248, 2.995, 12.121], [2.688, 0.696, 18.226], [3.155, 3.699, 8.316], [9.185, 4.072, 6.056], [2.879, 6.719, 11.037], [3.069, 0.085, 10.428], [3.435, 8.037, 10.306], [8.053, 8.013, 9.866], [2.905, 9.26, 8.049], [4.091, 10.484, 12.917], [2.065, 1.619, 12.274], [2.577, 9.259, 9.643], [1.441, 1.63, 7.752], [7.373, 2.01, 6.235], [2.531, 6.176, 7.766], [7.741, 3.559, 6.687], [5.068, 5.57, 8.046], [2.299, 7.861, 5.825], [6.284, 1.317, 8.507], [5.2, 9.01, 18.497], [1.346, 2.939, 10.061], [8.245, 9.512, 10.454], [6.453, 1.595, 15.863], [6.166, 9.87, 14.428], [8.574, 0.166, 7.778], [6.527, 6.952, 12.327], [7.752, 3.458, 8.343], [5.529, 9.782, 12.945], [7.012, 2.484, 9.388], [6.261, 3.789, 11.936], [7.871, 0.342, 11.263], [7.122, 0.737, 7.251], [2.515, 6.272, 6.148], [0.587, 4.054, 7.771], [8.67, 10.446, 16.449], [7.66, 3.284, 12.513], [3.505, 5.463, 10.196], [2.121, 0.061, 5.847], [1.067, 1.28, 6.183], [0.214, 7.875, 10.834], [4.037, 5.784, 5.671], [10.129, 0.573, 5.848], [10.106, 8.226, 12.296], [3.575, 5.255, 8.6], [0.416, 9.106, 7.272], [6.14, 3.445, 10.356], [7.108, 8.424, 6.852], [1.006, 9.013, 9.962], [5.492, 5.781, 6.485], [1.964, 9.177, 6.722], [6.388, 0.122, 11.852], [7.181, 7.098, 10.874], [1.657, 3.068, 8.488], [7.347, 8.009, 8.411], [1.28, 2.872, 11.666], [9.528, 7.372, 9.832], [6.373, 9.893, 6.692], [3.412, 6.468, 12.55], [2.09, 4.112, 12.364], [2.748, 0.178, 12.042], [0.985, 2.749, 5.474], [1.237, 5.369, 5.6], [8.026, 1.634, 10.295], [6.233, 7.219, 6.219], [6.572, 4.59, 6.159], [0.334, 4.105, 6.171], [1.277, 6.646, 10.996], [9.398, 1.364, 18.729], [2.76, 8.515, 22.678], [0.998, 3.582, 24.494], [4.509, 7.402, 22.965], [6.255, 5.995, 22.48], [8.074, 6.808, 20.72], [5.414, 6.446, 15.948], [8.014, 0.775, 24.43], [8.14, 2.9, 19.05], [4.505, 3.586, 24.492], [1.004, 0.773, 24.436], [4.503, 2.151, 22.967], [6.434, 10.039, 18.091], [1.009, 7.399, 22.972], [9.572, 10.735, 20.34], [8.001, 3.585, 24.49], [4.591, 9.862, 19.806], [4.072, 5.249, 18.994], [0.921, 7.349, 20.833], [2.502, 7.866, 18.95], [9.752, 4.734, 24.067], [9.186, 2.486, 14.503], [6.227, 6.252, 20.265], [2.748, 0.738, 22.482], [2.566, 8.253, 16.696], [4.909, 3.202, 12.62], [9.937, 1.519, 16.025], [2.751, 4.734, 24.067], [2.809, 6.346, 20.214], [6.253, 3.266, 22.672], [9.895, 6.003, 20.296], [4.502, 6.026, 24.433], [0.999, 2.148, 22.965], [4.516, 8.834, 24.494], [9.34, 8.064, 17.082], [2.808, 2.837, 19.69], [6.254, 4.736, 24.061], [8.009, 8.834, 24.491], [6.26, 8.518, 22.67], [6.329, 0.528, 20.365], [1.156, 9.977, 20.236], [9.752, 5.994, 22.486], [4.82, 3.259, 19.112], [7.392, 8.314, 16.225], [9.762, 9.987, 24.063], [9.763, 8.516, 22.678], [4.646, 1.844, 20.811], [0.872, 3.075, 17.943], [7.812, 9.861, 20.72], [1.014, 8.831, 24.499], [10.353, 6.85, 18.554], [4.115, 5.139, 16.723], [2.783, 0.798, 20.218], [8.005, 2.15, 22.961], [6.262, 9.984, 24.062], [3.658, 4.528, 14.818], [4.358, 9.02, 17.121], [6.257, 0.742, 22.48], [8.0, 6.027, 24.439], [8.009, 7.401, 22.966], [4.506, 0.775, 24.435], [2.75, 3.262, 22.682], [9.758, 0.741, 22.475], [2.746, 5.99, 22.484], [5.93, 4.066, 17.341], [7.495, 6.904, 13.619], [4.499, 7.07, 20.949], [8.007, 1.91, 20.842], [1.003, 6.023, 24.444], [2.761, 9.984, 24.067], [6.323, 1.923, 18.841], [9.752, 3.269, 22.673], [1.33, 4.932, 20.339], [0.483, 8.979, 13.937], [3.687, 3.117, 17.241], [10.01, 7.914, 15.238], [9.56, 9.083, 19.103], [1.417, 1.691, 15.866], [5.511, 8.196, 12.53], [9.642, 4.076, 19.752], [8.499, 2.968, 16.988], [10.418, 10.572, 14.576], [5.885, 7.59, 18.823], [6.847, 10.214, 16.189], [5.855, 5.398, 12.261], [7.068, 4.493, 14.958], [2.25, 2.117, 17.306], [0.817, 8.971, 17.374], [8.464, 6.172, 16.79], [0.828, 1.933, 20.775], [2.108, 8.582, 14.838], [2.601, 6.317, 16.728], [0.791, 8.511, 19.196], [6.514, 4.333, 19.861], [7.203, 6.399, 15.463], [0.988, 3.344, 19.679], [6.967, 3.245, 16.161], [3.726, 4.652, 13.043]]}, "run_times": ["melt and quench of 2 cells with the learned potential PET-MAD, 64 runs (170 atoms): 2,487 to 5,472 s each on 4 vCPUs (AMD EPYC, Intel Xeon).", "r²SCAN relaxation, 128 runs (170 atoms): 121 to 1,749 s each on 16 vCPUs (AMD EPYC, Intel Xeon).", "HSE06 single point, 4 runs (170 atoms): 461 to 986 s each on 16 vCPUs (AMD EPYC, Intel Xeon)."]}